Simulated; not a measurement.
{"film": "Rh", "face": "Rh(111)", "precursor": "Rh(EtCp)(cod)", "co_reactants": ["H2"], "abbreviations": {"EtCpH": "1-ethylcyclopentadiene, C7H10", "EtCp": "ethylcyclopentadienyl, C7H9", "cod": "1,5-cyclooctadiene, C8H12"}, "about": "A calculated cycle of thermal atomic layer deposition (ALD), in growth on one face of the film itself, so it says nothing of nucleation on another material. Its values are calculated, and use a measurement only where they say so. The precursor and the process may never have been tried, and volatility wasn't calculated. * marks an adsorbed species, (g) a gas and (s) a solid. Formulas show which atoms are joined, and no multiple bonds.", "caveat": "In rev-vdW-DF2's tests of this slab with Cl, CO and an adatom, a finer k-mesh than the energies' moved an energy of adsorption by up to 0.01 eV (0.6%), a wider cell (where the site was the same) by 0.04 eV (2.1%), and more held layers by 0.06 eV (3.0%), where the percentages are of those energies' mean size. The clean slab has no moment in rev-vdW-DF2, but r²SCAN+rVV10 has a magnetic state that is 3 meV an atom lower, which isn't used.", "series": ["Thermal ALD on Rh(111) with H2, in which the metal's precursor changes", "Thermal ALD on Rh(111) from Rh(EtCp)(cod), in which the co-reactant changes", "Thermal ALD from Rh(EtCp)(cod) and H2, in which the film or its face changes"], "conditions": "Rh(EtCp)(cod) at 10 Pa for 2 s, then H2 at 100 Pa for 10 s, each followed by 5 s in vacuum.", "method": {"slab": "The slab was cut from the crystal at rev-vdW-DF2's lattice (a = 3.811 Å), and is 6.6 Å thick, with its lowest 50% of atoms held.", "dft": "Plane-wave PAW DFT in our DFT code. Each adsorbed fragment and each step was calculated alone on a slab about 11 to 14 Å wide. Learned potentials proposed poses and paths, and rev-vdW-DF2 gave the structures and the adsorbates' harmonic vibrations. r²SCAN+rVV10, optB88-vdW and RPBE are single points on those. optB88-vdW is close kin to rev-vdW-DF2, so their agreement shows little. RPBE has no dispersion, and can leave a molecule unbound on those structures, which acts as a false barrier to its landing, so its kinetics means little for bulky precursors.", "network": "The steps were listed by rule: the loss of each ligand, the scissions of small fragments, chosen transfers of H and of ligands, and the ways to volatile products. A step outside that list may be faster. A metal complex or silane that any of our cycles doses is taken only in the pose in which it lands, even where a step makes it on the face. Some have a form that is lower by 0.2 to about 2 eV, so such a step can be far too slow. A larger ligand breaks down only by the one or two routes that a rough search with the learned potential PET-MAD found easiest, and takes H in one order. That choice matters: for one Ru precursor, adding other cycles' carbon fragments cut the growth 7 to 600 times, and the precursor's own deposition thousands of times.", "rates": "Harmonic transition-state theory, on the adsorbates' own modes less a saddle's lowest, with those under 50 cm⁻¹ raised to that, and ideal gases with their full entropy. There's no tunnelling, and equivalent paths count once. Diffusion and a molecule's landing in its adsorbed state are assumed to have no barrier. An atom joins or leaves a solid, with no barrier, as a bare adatom. On a flat face a lone one usually lies well above the solid, so the last ligand may leave more easily at a real step or island. A metal atom can also do so with one of the face's O, as at a kink, and in a further run with one halogen. Either can give etching, which may or may not be real. Where DFT's layers of a compound film's own elements, or of Al or Zn, gather into islands, atoms also pass straight between those and the solids, which can speed etching as well as growth, though a step's values are a lone adatom's. Other atoms first have to leave theirs.", "simulation": "Our own mean-field rate equations, with 15 sites a nm² and nothing fitted to measurements, ran from the clean face for up to 100 cycles. Residues can go on building up for thousands, so even a growth that isn't marked as still changing may later fall, or stop. By-products never return, one with a metal, Si or B but no C or H leaves no faster than its vapour pressure in that functional allows (where it isn't also a reactant, and the calculated solids and 100 Pa of O2 can make it up; RPBE's is often many powers of ten above the others', and can give false etching), and the face keeps its structure. In a cycle, residues stay on top and block the face, and a solid that their chemical potentials favour is only noted. The precursor was also run by itself, on the steps that all its cycles on this face share, and once more with its metal's carbides, nitrides, oxides and phosphides free to grow and one atomic layer of the film within reach. Any carbon of its own can also become graphite, with no barrier, in a third such run, and in no other. In those three its own O, and its N except on a nitride, are crowded as its other fragments are. No other solid has a surface of its own, so the model can miss the growth of an oxide that ends a real window. The cycles ended sooner only where they repeated exactly, or were very slow to integrate. Any others are marked as still changing if their deposit varied by over 5% plus 0.005 atoms a nm² in the last 30, unless they swing. A swing's mean can depend on the time steps. Bare foreign adatoms that are under 1e-20 a site name no solid, unless the face also holds islands of them, or bare carbon chains.", "crowding": "A fragment's binding weakens as in DFT's layers of it, or of one with the same two or more atoms other than H, and steeply beyond the densest, which a small cell can make too sharp for a large ligand. Any other, and NH3, is raised by the layer's spreading pressure times its van der Waals footprint, and if it's volatile by at most its binding. Any attraction in DFT's layers is left out, unless single atoms gather into islands. A gas with a calculated vapour pressure counts as volatile above 1e-4 Pa, a sharp switch that can itself start or stop the growth. Only this cycle's own layers lend their curves, so another cycle on this face may crowd the same fragment differently. A molecule that may lie on top of the layer takes almost no room, so one that evaporates slowly can pile up past a layer. A metal complex's saddle is raised as its reactants are, and any other by the mean of its two sides. There are no hydrogen bonds between unlike species, so NH3 and H2O are hindered too much. In 5678 of our rev-vdW-DF2 calculations of a fragment or a saddle in a layer of another, made after this rule was chosen, the mean rise was 0.52 eV, and 0.80 eV by this rule, whose mean error was 0.50 eV (77% of the rises' mean size). 40% of those layers were of O, CO, Cl or F, and 75% on pure metals. A full layer can jam, since a step's products need their whole size in it, which can give a false lack of growth. Growth can be very sensitive to those sizes: making one residue 7% smaller cut one cycle's a hundredfold, and giving fragments that differ only in H their own sizes, in place of one, moved some onsets by over 200 K, in several functionals alike. The model also assumes that H crowds only H, that bare metal atoms crowd only each other, that a co-reactant's own O, N, halogen, Si, B, Al or Zn species crowd only each other (but for O beside a halide or oxide precursor), and that all the rest crowd each other. In DFT's layers those groups do crowd each other. The assumption stands in for a real layer's defects and for reactions on top of it, so the groups' amounts can add up to more than a real face holds. One further run has a single group. Where a layer was calculated in two cells, and its lone fragment binds more strongly in the wider one than in the narrower, that gain is left out, as is any smaller repulsion."}, "checks_against_measurements": ["This model missed our pass mark against published processes (70% of each outcome right, and temperatures within 50 K, better than guessing their median and 75% in order). So did an earlier version, whose cases guided its changes. It ran at its own doses, on flat faces, and is fitted to no case, but wasn't built blind to any. Growth counted, self-limited or not, at any temperature that the paper tried, unless one foreign solid stayed favoured. The figures are rev-vdW-DF2's. Its new cases are too few for a pass. Of 6 processes that grew the metal, it grew it in 3, but all of those are just old cases with one more dose. In 6 that grew an oxide or a nitride, it grew no metal, but nothing else either. For 7 precursors, its temperatures of decomposition were a mean 219 K from the published ones (42% of the absolute temperature; +162 K with its sign), or 120 K (23%; +40 K) if their carbon can become graphite, against 85 K for guessing their median. Many of the published ones are only upper bounds, and one is disputed. On the old cases, which are no test of the changes, it grew the metal in 19 of the 24 that did (RPBE in 4, and rev-vdW-DF2 in 2 if every adsorbate crowds every other), and wrongly in 3 of the 11 that didn't. It was off by 78 K (16%; +58 K) in 18 lowest reported temperatures of growth, against 47 K for guessing, and by 267 K (50%; +255 K) in 8 of decomposition, or 126 K (24%; +37 K) with graphite, against 86 K. Temperatures outside 50 to 650 °C count as those ends, and without graphite 9 of the 15 precursors didn't decompose below 650 °C. Most of the processes that grew the metal burn the ligands of Ru, Rh or Ir, and none confirms the model's growth from a chloride, or of a silicide or an aluminide.", "Against the tabulated enthalpies of 26 whole reactions of 12 precursors (halides, carbonyls and RuO₄), for each molecule of precursor, the mean absolute error was 1.57 eV (47% of the mean size) in rev-vdW-DF2, 1.59 (47%) in r²SCAN+rVV10, 1.94 (57%) in optB88-vdW and 1.76 (52%) in RPBE. Every one was too far uphill in every method, so the methods' spread doesn't show this error. VASP repeated three of them in all but RPBE, and was a further 0.05 to 0.36 eV uphill (2% to 13% of the error). In rev-vdW-DF2, 93 differences between them of over 0.3 eV (5.1 on average) were 15% off, and 95% had the right sign. So rev-vdW-DF2 missed our pass mark (0.5 eV and 15%). For 3 that burn two precursors' ligands, the mean absolute error was 5.53 eV (8.9% of the mean size) in rev-vdW-DF2, 4.46 (7.1%) in r²SCAN+rVV10, 5.67 (9.1%) in optB88-vdW and 4.88 (7.8%) in RPBE. So rev-vdW-DF2 missed our pass mark (the same).", "Against 15 barriers of small molecules on Ru, Rh, Ir and NiAl, derived from measurements (three are those of functionals that match molecular beams, one of them RPBE), the mean absolute error was 0.41 eV (46% of the mean size) in rev-vdW-DF2, 0.50 (55%) in r²SCAN+rVV10, 0.35 (39%) in optB88-vdW and 0.16 (18%) in RPBE. On average rev-vdW-DF2 put the 7 from the gas 0.56 eV (77%) too low, the 5 splittings on the surface 0.29 eV (31%) too low and the 3 recombinations 0.28 eV (22%) too high. In rev-vdW-DF2, 29 differences between them of over 0.2 eV (0.87 on average) were 58% off, and 86% had the right sign. So rev-vdW-DF2 missed our pass mark (0.2 eV and 25%, with differences under 50% off and 85% right in sign). RPBE met it. Trends between faces are barely tested. No measured case had a halogen, a precursor or a large ligand, or was on Mo or a silicide.", "Against 9 binding energies of H, O and small molecules on Ru, Rh and Ir, derived from measurements, the mean absolute error was 0.33 eV (29% of the mean size) in rev-vdW-DF2, 0.49 (43%) in r²SCAN+rVV10, 0.33 (29%) in optB88-vdW and 0.29 (25%) in RPBE. In rev-vdW-DF2, all of them were too strong. RPBE's error is mostly that of NH₃ and two alkanes, which it binds too weakly or not at all. In rev-vdW-DF2, 7 differences between them of over 0.2 eV (0.61 on average) were 25% off, and 100% had the right sign. So rev-vdW-DF2 missed our pass mark (0.2 eV and 25%, with differences under 50% off and 85% right in sign). Trends between faces are barely tested. No measured case had a halogen, a precursor or a large ligand, or was on Mo or a compound."], "this_network": {"fragments": 77, "steps": {"with a saddle": 96, "with an estimated top": 2}, "layers": 8}, "how_steps_are_given": "Each functional's list is the reaction energy and the barrier (electronic, in eV), and log10 of the rate constant per second at 200, 300 and 400 °C. All are for the bare face, and count from reactants that lie apart, so crowding changes them. A rate is the constant times each reactant's coverage, and a landing's is for one site at its dose's pressure. The bonds and the prefactor are rev-vdW-DF2's, and the prefactor goes with the electronic barrier at 300 °C. The lists of fastest steps rank only scissions, chosen transfers and desorption, and not additions or most other reverse steps, which may be faster.", "cycle": {"simulation": "rev-vdW-DF2's at 400 °C", "outcome": "self-limited growth", "its last cycle's balance for each Rh atom, to two figures, without traces but with side reactions, which an endless supply of gas can make huge": "Rh(EtCp)(cod)(g) + 19 H2(g) → Rh(s) + 0.44 C2H4(g) + 14 CH4(g)", "route": "One closed route along that cycle's net flows, for one unit of Rh. Others run beside it, so its net reaction needn't be the balance.", "net": {"reaction": "Rh(EtCp)(cod)(g) + 39/2 H2(g) → Rh(s) + 15 CH4(g)", "electronic energy, and free energy at 200, 300 and 400 °C with each gas at 1 bar, in eV": {"rev-vdW-DF2": [-15.0, -10.27, -9.85, -9.37], "r²SCAN+rVV10": [-16.86, -12.12, -11.71, -11.22], "optB88-vdW": [-14.99, -10.25, -9.84, -9.35], "RPBE": [-17.35, -12.62, -12.2, -11.72]}, "agreement": "The functionals agree on the sign at 300 °C, where they differ by up to 2.36 eV, or 22% of its mean size.", "by_other_methods": {"about": "Enthalpy at 298 K, partly from measurement. The gases and the solid's free atoms are in each method, in Gaussians, with rev-vdW-DF2's vibrations. The atoms condense by their elements' measured enthalpies of sublimation (CRC Handbook, 2000), and a compound forms from its elements in rev-vdW-DF2. It has no spin–orbit coupling, whose lowering of a heavy atom would put deposition further downhill. No rate or simulation uses it. Against the tabulated enthalpies of 12 reductions of gaseous halides and oxides by H₂, the mean absolute error was 0.46 eV (20% of the mean size) in ωB97M-V, 0.55 (23%) in ωB97M(2) and 0.35 (15%) in CCSD(T). So ωB97M-V missed our pass mark (0.5 eV and 15%). On the 26 reactions by which the slabs' methods were checked, the mean absolute error was 0.72 eV (21% of the mean size) in ωB97M-V, 0.85 (25%) in ωB97M(2) and 0.32 (9.4%) in CCSD(T). On the 3 that burn ligands, the mean absolute error was 1.68 eV (2.7% of the mean size) in ωB97M-V, 1.68 (2.7%) in ωB97M(2) and 0.32 (2.1%) in CCSD(T) (on the 1 that gave a value). No scored case had Rh or Ir.", "enthalpy_at_25_°C_eV": {"CCSD(T)": -13.24, "ωB97M-V": -14.23, "ωB97M(2)": -13.46}}}, "doses": [{"dose": "Rh(EtCp)(cod)", "sum": "Rh(EtCp)(cod)(g) → Rh(s) + CCHCHC(C)CHC* + CCHCHCHC* + 3/4 CCHCHC* + 27/4 H2(g)", "steps": [{"step": "Rh(EtCp)(cod)(g) → Rh(EtCp)(cod)*", "rev-vdW-DF2": [-1.56, 0.0, 3.7, 3.6, 3.6], "r²SCAN+rVV10": [-1.96, 0.0, 3.7, 3.6, 3.6], "optB88-vdW": [-1.63, 0.0, 3.7, 3.6, 3.6], "RPBE": [0.37, 0.37, -5.2, -4.4, -3.8]}, {"step": "Rh(EtCp)(cod)* → Rh(cyclo[C(CHCH3)CHCHCHCH])(cod)* + H*", "rev-vdW-DF2": [-1.87, 0.33, 10.4, 10.8, 11.1], "r²SCAN+rVV10": [-2.1, 0.25, 11.3, 11.5, 11.7], "optB88-vdW": [-1.77, 0.48, 8.8, 9.5, 10.0], "RPBE": [-0.56, 0.69, 6.6, 7.6, 8.4], "bonds_at_the_saddle": "C–H 1.43 Å", "log10_prefactor": 13.7}, {"step": "Rh(cyclo[C(CHCH3)CHCHCHCH])(cod)* → Rh(cod)* + cyclo[C(CHCH3)CHCHCHCH]*", "rev-vdW-DF2": [-0.7, 0.05, 12.8, 12.9, 12.9], "r²SCAN+rVV10": [-0.78, 0.04, 12.9, 13.0, 13.0], "optB88-vdW": [-0.7, 0.05, 12.8, 12.9, 13.0], "RPBE": [-1.11, 0.03, 13.0, 13.1, 13.1], "bonds_at_the_saddle": "Rh–C 2.34 Å", "log10_prefactor": 13.3}, {"step": "Rh(cod)* → Rh(cyclo[CH2CH2CHCHCH2CHCHCH])* + H*", "rev-vdW-DF2": [0.12, 0.98, 3.3, 4.9, 6.0], "r²SCAN+rVV10": [0.09, 0.9, 4.1, 5.5, 6.6], "optB88-vdW": [0.18, 1.06, 2.4, 4.2, 5.4], "RPBE": [0.2, 1.36, -0.8, 1.5, 3.2], "bonds_at_the_saddle": "C–H 1.18 Å", "log10_prefactor": 13.5}, {"step": "Rh(cyclo[CH2CH2CHCHCH2CHCHCH])* → Rh* + cyclo[CH2CH2CHCHCH2CHCHCH]*", "note": "Its top is the highest of several saddles.", "rev-vdW-DF2": [0.19, 1.14, 1.4, 3.3, 4.5], "r²SCAN+rVV10": [-0.02, 1.01, 2.8, 4.4, 5.5], "optB88-vdW": [0.3, 1.21, 0.6, 2.6, 4.0], "RPBE": [1.02, 1.96, -7.3, -4.0, -1.6], "bonds_at_the_saddle": "Rh–C 2.02 Å", "log10_prefactor": 13.3}, {"step": "cyclo[CH2CH2CHCHCH2CHCHCH]* → cyclo[CH2CHCHCHCH2CHCHCH]* + H*", "rev-vdW-DF2": [-0.43, 0.4, 9.9, 10.5, 10.9], "r²SCAN+rVV10": [-0.5, 0.38, 10.1, 10.6, 11.0], "optB88-vdW": [-0.34, 0.5, 8.9, 9.6, 10.2], "RPBE": [-0.25, 0.55, 8.4, 9.2, 9.8], "bonds_at_the_saddle": "C–H 1.48 Å", "log10_prefactor": 14.0}, {"step": "cyclo[CH2CHCHCHCH2CHCHCH]* → cyclo[CCHCH2CHCHCHCH2CH]* + H*", "rev-vdW-DF2": [0.06, 0.55, 8.6, 9.4, 10.0], "r²SCAN+rVV10": [0.03, 0.55, 8.5, 9.3, 9.9], "optB88-vdW": [0.13, 0.62, 7.8, 8.7, 9.4], "RPBE": [0.11, 0.61, 7.9, 8.8, 9.5], "bonds_at_the_saddle": "C–H 1.62 Å", "log10_prefactor": 14.2}, {"step": "cyclo[CCHCH2CHCHCHCH2CH]* → cyclo[CCCH2CHCHCHCH2CH]* + H*", "rev-vdW-DF2": [-0.12, 0.45, 9.4, 10.1, 10.5], "r²SCAN+rVV10": [-0.14, 0.46, 9.3, 10.0, 10.4], "optB88-vdW": [-0.06, 0.51, 8.8, 9.5, 10.1], "RPBE": [-0.08, 0.5, 8.9, 9.6, 10.1], "bonds_at_the_saddle": "C–H 1.57 Å", "log10_prefactor": 14.0}, {"step": "cyclo[CCCH2CHCHCHCH2CH]* → cyclo[CCCH2CHCHCCH2CH]* + H*", "rev-vdW-DF2": [-0.08, 0.58, 8.2, 9.0, 9.6], "r²SCAN+rVV10": [-0.11, 0.59, 8.0, 8.9, 9.5], "optB88-vdW": [0.08, 0.73, 6.6, 7.7, 8.5], "RPBE": [0.13, 0.79, 6.0, 7.2, 8.1], "bonds_at_the_saddle": "C–H 1.52 Å", "log10_prefactor": 14.1}, {"step": "cyclo[CCCH2CHCHCCH2CH]* → cyclo[CCCH2CHCHCCHCH]* + H*", "rev-vdW-DF2": [-0.29, 0.53, 9.0, 9.7, 10.3], "r²SCAN+rVV10": [-0.36, 0.49, 9.4, 10.1, 10.6], "optB88-vdW": [-0.18, 0.66, 7.6, 8.6, 9.3], "RPBE": [-0.19, 0.64, 7.9, 8.8, 9.5], "bonds_at_the_saddle": "C–H 1.49 Å", "log10_prefactor": 14.4}, {"step": "cyclo[CCCH2CHCHCCHCH]* → cyclo[CCCHCHCCHCHCH]* + H*", "rev-vdW-DF2": [-0.32, 0.69, 7.0, 8.1, 8.8], "r²SCAN+rVV10": [-0.42, 0.64, 7.4, 8.4, 9.2], "optB88-vdW": [-0.28, 0.76, 6.1, 7.4, 8.3], "RPBE": [-0.28, 0.75, 6.2, 7.5, 8.3], "bonds_at_the_saddle": "C–H 1.48 Å", "log10_prefactor": 14.1}, {"step": "cyclo[CCCHCHCCHCHCH]* → CCHCHCHCCHCHC*", "rev-vdW-DF2": [-0.56, 0.98, 3.1, 4.8, 6.1], "r²SCAN+rVV10": [-0.74, 0.96, 3.2, 4.9, 6.2], "optB88-vdW": [-0.52, 1.02, 2.5, 4.4, 5.7], "RPBE": [-0.53, 1.0, 2.8, 4.6, 5.9], "bonds_at_the_saddle": "C–C 1.95 Å", "log10_prefactor": 13.4}, {"step": "cyclo[C(CHCH3)CHCHCHCH]* → cyclo[C(CHCH2)CHCHCHCH]* + H*", "rev-vdW-DF2": [-0.15, 0.6, 7.4, 8.3, 9.0], "r²SCAN+rVV10": [-0.24, 0.57, 7.7, 8.6, 9.2], "optB88-vdW": [-0.04, 0.71, 6.2, 7.4, 8.2], "RPBE": [0.04, 0.75, 5.9, 7.1, 7.9], "bonds_at_the_saddle": "C–H 1.34 Å", "log10_prefactor": 13.6}, {"step": "cyclo[C(CHCH2)CHCHCHCH]* → cyclo[C(CHCH)CHCHCHCH]* + H*", "rev-vdW-DF2": [0.0, 0.54, 8.7, 9.5, 10.0], "r²SCAN+rVV10": [-0.07, 0.51, 9.0, 9.7, 10.2], "optB88-vdW": [0.11, 0.64, 7.6, 8.5, 9.2], "RPBE": [0.12, 0.66, 7.4, 8.4, 9.1], "bonds_at_the_saddle": "C–H 1.61 Å", "log10_prefactor": 14.2}, {"step": "cyclo[C(CHCH)CHCHCHCH]* → cyclo[C(CHC)CHCHCHCH]* + H*", "rev-vdW-DF2": [0.0, 0.55, 8.5, 9.3, 9.9], "r²SCAN+rVV10": [-0.05, 0.56, 8.4, 9.3, 9.9], "optB88-vdW": [0.05, 0.62, 7.8, 8.8, 9.4], "RPBE": [0.02, 0.59, 8.0, 9.0, 9.6], "bonds_at_the_saddle": "C–H 1.59 Å", "log10_prefactor": 14.2}, {"step": "CCHCHCHCCHCHC* → CCHCHCHC* + CHCHC*", "rev-vdW-DF2": [0.22, 1.32, 0.3, 2.7, 4.4], "r²SCAN+rVV10": [0.16, 1.37, -0.3, 2.2, 4.0], "optB88-vdW": [0.2, 1.28, 0.7, 3.0, 4.7], "RPBE": [0.06, 1.23, 1.3, 3.5, 5.1], "bonds_at_the_saddle": "C–C 2.01 Å", "log10_prefactor": 14.3}, {"step": "cyclo[C(CHC)CHCHCHCH]* → CHCHCHC(CH)CHC*", "rev-vdW-DF2": [0.55, 1.17, 0.9, 3.0, 4.5], "r²SCAN+rVV10": [0.51, 1.19, 0.7, 2.8, 4.3], "optB88-vdW": [0.66, 1.26, -0.1, 2.2, 3.8], "RPBE": [0.67, 1.26, -0.1, 2.2, 3.8], "bonds_at_the_saddle": "C–C 1.99 Å", "log10_prefactor": 13.3}, {"step": "CHCHCHC(CH)CHC* → CCHCHC(CH)CHC* + H*", "rev-vdW-DF2": [-0.14, 0.44, 9.7, 10.4, 10.8], "r²SCAN+rVV10": [-0.21, 0.41, 10.0, 10.6, 11.0], "optB88-vdW": [-0.07, 0.51, 9.0, 9.8, 10.3], "RPBE": [-0.1, 0.49, 9.2, 9.9, 10.5], "bonds_at_the_saddle": "C–H 1.59 Å", "log10_prefactor": 14.2}, {"step": "CCHCHC(CH)CHC* → CCHCHC(C)CHC* + H*", "rev-vdW-DF2": [-0.15, 0.42, 10.3, 10.9, 11.3], "r²SCAN+rVV10": [-0.17, 0.44, 10.0, 10.7, 11.1], "optB88-vdW": [-0.15, 0.42, 10.2, 10.8, 11.3], "RPBE": [-0.29, 0.3, 11.5, 11.9, 12.2], "bonds_at_the_saddle": "C–H 1.59 Å", "log10_prefactor": 14.6}, {"step": "CHCHC* → CCHC* + H*", "times": "1/4", "rev-vdW-DF2": [0.23, 0.75, 6.4, 7.6, 8.4], "r²SCAN+rVV10": [0.19, 0.75, 6.4, 7.6, 8.4], "optB88-vdW": [0.32, 0.84, 5.5, 6.8, 7.8], "RPBE": [0.29, 0.81, 5.8, 7.1, 8.0], "bonds_at_the_saddle": "C–H 1.63 Å", "log10_prefactor": 14.2}, {"step": "CCHC* → CHC* + C*", "times": "1/4", "rev-vdW-DF2": [-0.02, 1.13, 2.1, 4.2, 5.6], "r²SCAN+rVV10": [-0.18, 1.13, 2.2, 4.2, 5.6], "optB88-vdW": [0.04, 1.13, 2.2, 4.2, 5.6], "RPBE": [0.07, 1.18, 1.6, 3.7, 5.2], "bonds_at_the_saddle": "C–C 2.15 Å", "log10_prefactor": 14.1}, {"step": "CHC* → CH* + C*", "times": "1/4", "rev-vdW-DF2": [-0.45, 0.87, 3.6, 5.2, 6.3], "r²SCAN+rVV10": [-0.57, 0.85, 3.9, 5.4, 6.5], "optB88-vdW": [-0.45, 0.86, 3.7, 5.2, 6.3], "RPBE": [-0.42, 0.87, 3.6, 5.1, 6.3], "bonds_at_the_saddle": "C–C 2.29 Å", "log10_prefactor": 12.8}, {"step": "CHCHC* + CH* → CHCHCHC*", "times": "1/4", "rev-vdW-DF2": [0.0, 0.92, 3.0, 4.7, 5.9], "r²SCAN+rVV10": [0.09, 1.05, 1.6, 3.6, 5.0], "optB88-vdW": [0.0, 0.94, 2.7, 4.5, 5.7], "RPBE": [0.01, 0.95, 2.7, 4.5, 5.7], "bonds_at_the_saddle": "C–C 1.94 Å", "log10_prefactor": 12.8}, {"step": "CHCHCHC* → CCHCHC* + H*", "times": "1/4", "rev-vdW-DF2": [-0.25, 0.33, 10.8, 11.2, 11.5], "r²SCAN+rVV10": [-0.31, 0.3, 11.0, 11.4, 11.7], "optB88-vdW": [-0.21, 0.38, 10.2, 10.7, 11.1], "RPBE": [-0.23, 0.36, 10.4, 10.9, 11.3], "bonds_at_the_saddle": "C–H 1.57 Å", "log10_prefactor": 14.1}, {"step": "CHCHC* + C* → CCHCHC*", "times": "1/2", "rev-vdW-DF2": [-0.54, 0.99, 2.3, 4.2, 5.5], "r²SCAN+rVV10": [-0.39, 1.15, 0.7, 2.8, 4.3], "optB88-vdW": [-0.56, 1.0, 2.2, 4.1, 5.4], "RPBE": [-0.59, 0.99, 2.4, 4.2, 5.5], "bonds_at_the_saddle": "C–C 2.08 Å", "log10_prefactor": 12.9}, {"step": "2 H* → H2*, with no saddle by assumption", "times": "27/4", "note": "Many starts of H2* fell apart as they relaxed on the learned potential PET-MAD, so the simulation lets it split and rejoin with no saddle, beside any path that has one. DFT didn't test that.", "reaction_energy_eV": {"rev-vdW-DF2": 0.57, "r²SCAN+rVV10": 0.62, "optB88-vdW": 0.53, "RPBE": 0.53}}, {"step": "H2* → H2(g)", "times": "27/4", "rev-vdW-DF2": [0.47, 0.47, 9.4, 10.2, 10.7], "r²SCAN+rVV10": [0.65, 0.65, 7.4, 8.6, 9.3], "optB88-vdW": [0.39, 0.39, 10.3, 10.9, 11.3], "RPBE": [0.22, 0.22, 12.0, 12.3, 12.6], "log10_prefactor": 14.3}, {"step": "Rh* → Rh(s)", "reaction_energy_eV": {"rev-vdW-DF2": -1.55, "r²SCAN+rVV10": -1.62, "optB88-vdW": -1.47, "RPBE": -1.36}}]}, {"dose": "H2", "sum": "CCHCHC(C)CHC* + CCHCHCHC* + 3/4 CCHCHC* + 105/4 H2(g) → 15 CH4(g)", "steps": [{"step": "CCHCHC(C)CHC* → CCHCHCCHC* + C*", "rev-vdW-DF2": [0.17, 1.19, 0.7, 2.9, 4.4], "r²SCAN+rVV10": [-0.02, 1.19, 0.7, 2.8, 4.4], "optB88-vdW": [0.27, 1.19, 0.7, 2.9, 4.4], "RPBE": [0.36, 1.22, 0.4, 2.6, 4.1], "bonds_at_the_saddle": "C–C 2.33 Å", "log10_prefactor": 13.3}, {"step": "CCHCHCCHC* → CHCCHCHC* + C*", "rev-vdW-DF2": [0.24, 1.34, -0.4, 2.0, 3.8], "r²SCAN+rVV10": [0.23, 1.43, -1.3, 1.3, 3.1], "optB88-vdW": [0.16, 1.23, 0.8, 3.0, 4.6], "RPBE": [0.08, 1.16, 1.5, 3.6, 5.1], "bonds_at_the_saddle": "C–C 2.15 Å", "log10_prefactor": 13.8}, {"step": "CCHCHCHC* → CHCHCHC* + C*", "rev-vdW-DF2": [0.58, 1.68, -4.7, -1.6, 0.5], "r²SCAN+rVV10": [0.44, 1.68, -4.7, -1.7, 0.5], "optB88-vdW": [0.71, 1.69, -4.8, -1.8, 0.4], "RPBE": [0.76, 1.72, -5.2, -2.0, 0.2], "bonds_at_the_saddle": "C–C 2.31 Å", "log10_prefactor": 13.1}, {"step": "CHCCHCHC* → CCHCHC* + CH*", "rev-vdW-DF2": [-0.42, 0.83, 4.2, 5.6, 6.7], "r²SCAN+rVV10": [-0.61, 0.8, 4.5, 5.9, 6.9], "optB88-vdW": [-0.27, 0.89, 3.6, 5.1, 6.3], "RPBE": [-0.22, 0.88, 3.6, 5.2, 6.3], "bonds_at_the_saddle": "C–C 2.35 Å", "log10_prefactor": 13.0}, {"step": "H2(g) → H2*", "times": "105/4", "rev-vdW-DF2": [-0.47, 0.0, 5.8, 5.7, 5.7], "r²SCAN+rVV10": [-0.65, 0.0, 5.8, 5.7, 5.7], "optB88-vdW": [-0.39, 0.0, 5.8, 5.7, 5.7], "RPBE": [-0.22, 0.0, 5.8, 5.7, 5.7]}, {"step": "H2* → 2 H*", "times": "105/4", "rev-vdW-DF2": [-0.57, 0.02, 13.0, 13.1, 13.1], "r²SCAN+rVV10": [-0.62, 0.01, 13.0, 13.1, 13.1], "optB88-vdW": [-0.53, 0.04, 13.0, 13.1, 13.1], "RPBE": [-0.53, 0.03, 13.0, 13.1, 13.1], "bonds_at_the_saddle": "H–H 1.17 Å", "log10_prefactor": 13.3}, {"step": "CCHCHC* + H* → CHCHCHC*", "times": "7/4", "rev-vdW-DF2": [0.25, 0.58, 7.1, 8.2, 9.0], "r²SCAN+rVV10": [0.31, 0.62, 6.7, 7.8, 8.7], "optB88-vdW": [0.21, 0.58, 7.0, 8.1, 8.9], "RPBE": [0.23, 0.59, 7.0, 8.1, 8.9], "bonds_at_the_saddle": "C–H 1.57 Å", "log10_prefactor": 13.3}, {"step": "CHCHCHC* → CHCHC* + CH*", "times": "11/4", "rev-vdW-DF2": [0.0, 0.92, 3.6, 5.3, 6.4], "r²SCAN+rVV10": [-0.09, 0.96, 3.2, 4.9, 6.1], "optB88-vdW": [0.0, 0.94, 3.4, 5.1, 6.3], "RPBE": [-0.01, 0.94, 3.5, 5.1, 6.3], "bonds_at_the_saddle": "C–C 1.94 Å", "log10_prefactor": 13.4}, {"step": "CHCHC* → CHC* + CH*", "times": "11/4", "rev-vdW-DF2": [-0.07, 1.14, 2.0, 4.1, 5.5], "r²SCAN+rVV10": [-0.16, 1.19, 1.5, 3.6, 5.1], "optB88-vdW": [0.0, 1.17, 1.7, 3.8, 5.2], "RPBE": [-0.01, 1.18, 1.6, 3.7, 5.2], "bonds_at_the_saddle": "C–C 2.00 Å", "log10_prefactor": 14.1}, {"step": "CHC* + H* → C2H2*", "times": "11/4", "rev-vdW-DF2": [-0.27, 0.7, 6.0, 7.3, 8.3], "r²SCAN+rVV10": [-0.17, 0.75, 5.4, 6.8, 7.8], "optB88-vdW": [-0.4, 0.7, 6.0, 7.3, 8.3], "RPBE": [-0.39, 0.7, 6.0, 7.3, 8.2], "bonds_at_the_saddle": "C–H 1.61 Å", "log10_prefactor": 13.5}, {"step": "C2H2* → 2 CH*", "times": "11/4", "rev-vdW-DF2": [-0.46, 0.68, 6.0, 7.1, 8.0], "r²SCAN+rVV10": [-0.57, 0.65, 6.3, 7.4, 8.2], "optB88-vdW": [-0.4, 0.73, 5.4, 6.7, 7.6], "RPBE": [-0.4, 0.72, 5.5, 6.8, 7.7], "bonds_at_the_saddle": "C–C 2.31 Å", "log10_prefactor": 13.1}, {"step": "C* + H* → CH*", "times": "3", "rev-vdW-DF2": [-0.28, 0.74, 5.5, 6.9, 7.8], "r²SCAN+rVV10": [-0.17, 0.82, 4.7, 6.2, 7.3], "optB88-vdW": [-0.35, 0.74, 5.5, 6.9, 7.9], "RPBE": [-0.37, 0.73, 5.6, 7.0, 8.0], "bonds_at_the_saddle": "C–H 1.61 Å", "log10_prefactor": 13.4}, {"step": "CH* + H* → CH2*", "times": "15", "rev-vdW-DF2": [0.59, 0.64, 6.3, 7.5, 8.4], "r²SCAN+rVV10": [0.65, 0.69, 5.7, 7.1, 8.0], "optB88-vdW": [0.56, 0.64, 6.3, 7.6, 8.4], "RPBE": [0.55, 0.62, 6.6, 7.8, 8.6], "bonds_at_the_saddle": "C–H 1.44 Å", "log10_prefactor": 13.2}, {"step": "CH2* + H* → CH3*", "times": "15", "rev-vdW-DF2": [0.18, 0.59, 6.7, 7.9, 8.7], "r²SCAN+rVV10": [0.23, 0.64, 6.1, 7.4, 8.3], "optB88-vdW": [0.12, 0.58, 6.8, 7.9, 8.8], "RPBE": [0.14, 0.58, 6.8, 7.9, 8.8], "bonds_at_the_saddle": "C–H 1.58 Å", "log10_prefactor": 13.1}, {"step": "CH3* + H* → CH4*", "times": "15", "rev-vdW-DF2": [0.05, 0.67, 6.7, 8.0, 9.0], "r²SCAN+rVV10": [0.22, 0.79, 5.3, 6.9, 8.1], "optB88-vdW": [-0.15, 0.57, 7.7, 8.9, 9.8], "RPBE": [-0.47, 0.44, 9.0, 10.0, 10.7], "bonds_at_the_saddle": "C–H 1.55 Å", "log10_prefactor": 13.9}, {"step": "CH4* → CH4(g)", "times": "15", "rev-vdW-DF2": [0.14, 0.14, 11.2, 11.3, 11.3], "r²SCAN+rVV10": [0.21, 0.21, 10.6, 10.8, 10.9], "optB88-vdW": [0.19, 0.19, 10.8, 10.9, 11.0], "RPBE": [-0.11, 0.0, 13.0, 13.1, 13.1], "log10_prefactor": 12.6}]}]}, "competing_reactions": {"fastest_steps_of_each_reactant_and_ligand": {"Rh(EtCp)(cod)*": [{"step": "Rh(EtCp)(cod)* → Rh(cyclo[C(CHCH3)CHCHCHCH])(cod)* + H*", "values": "as above"}, {"step": "Rh(EtCp)(cod)* → Rh(cyclo[CH2CH2CHCHCH2CHCHCH])(EtCp)* + H*", "rev-vdW-DF2": [-1.77, 0.65, 7.1, 8.1, 8.8], "r²SCAN+rVV10": [-2.12, 0.65, 7.1, 8.1, 8.8], "optB88-vdW": [-1.59, 0.65, 7.0, 8.0, 8.7], "RPBE": [-0.25, 0.82, 5.3, 6.6, 7.5], "bonds_at_the_saddle": "C–H 1.57 Å", "log10_prefactor": 13.8}, {"step": "Rh(EtCp)(cod)* → Rh(cod)* + (EtCp)*", "note": "Its top isn't a converged saddle, but is held where a learned potential's was.", "rev-vdW-DF2": [-2.12, 0.65, 5.8, 6.9, 7.8], "r²SCAN+rVV10": [-2.32, 0.65, 5.7, 6.9, 7.7], "optB88-vdW": [-2.09, 0.7, 5.2, 6.5, 7.4], "RPBE": [-1.4, 0.75, 4.7, 6.0, 7.0], "log10_prefactor": 12.6}, {"step": "Rh(EtCp)(cod)* → Rh(EtCp)(cod)(g)", "rev-vdW-DF2": [1.56, 1.56, 1.2, 4.0, 6.0], "r²SCAN+rVV10": [1.96, 1.96, -3.0, 0.5, 3.0], "optB88-vdW": [1.63, 1.63, 0.5, 3.5, 5.5], "RPBE": [-0.37, 0.0, 13.0, 13.1, 13.1], "log10_prefactor": 17.8}], "H2*": [{"step": "H2* → 2 H*", "values": "as above"}, {"step": "H2* → H2(g)", "values": "as above"}], "(EtCp)*": [{"step": "(EtCp)* → cyclo[C(CHCH3)CHCHCHCH]* + H*", "rev-vdW-DF2": [-0.46, 0.34, 10.3, 10.8, 11.2], "r²SCAN+rVV10": [-0.56, 0.31, 10.7, 11.1, 11.4], "optB88-vdW": [-0.39, 0.43, 9.4, 10.1, 10.5], "RPBE": [-0.27, 0.48, 8.9, 9.7, 10.2], "bonds_at_the_saddle": "C–H 1.42 Å", "log10_prefactor": 13.8}], "cod*": [{"step": "cod* → cyclo[CH2CH2CHCHCH2CHCHCH]* + H*", "rev-vdW-DF2": [-0.63, 0.23, 11.5, 11.7, 11.9], "r²SCAN+rVV10": [-0.7, 0.22, 11.5, 11.7, 11.9], "optB88-vdW": [-0.54, 0.31, 10.6, 11.0, 11.3], "RPBE": [-0.46, 0.35, 10.1, 10.6, 11.0], "bonds_at_the_saddle": "C–H 1.33 Å", "log10_prefactor": 13.7}, {"step": "cod* → cod(g)", "rev-vdW-DF2": [2.06, 2.06, -3.5, 0.4, 3.1], "r²SCAN+rVV10": [2.57, 2.57, -9.0, -4.1, -0.8], "optB88-vdW": [1.95, 1.95, -2.3, 1.3, 3.9], "RPBE": [-0.06, 0.0, 13.0, 13.1, 13.1], "log10_prefactor": 18.5}]}, "the_precursor_alone": {"about": "One dose and purge of the precursor on the clean face at 400 °C, in rev-vdW-DF2's simulation.", "gases_given_off_less_taken_up_per_nm2": {"H2(g)": 8.6, "Rh(EtCp)(cod)(g)": -1.2}, "left_on_each_nm2": {"CCHCHC(C)CHC*": 1.5, "CCHCHCHC*": 0.98, "CCHCHC*": 0.88}, "one_of_its_routes": "Rh(EtCp)(cod)(g) → Rh(s) + CCHCHC(C)CHC* + 2 CCHCHC* + 7 H2(g)", "steps": [{"step": "Rh(EtCp)(cod)(g) → Rh(EtCp)(cod)*", "values": "as above"}, {"step": "Rh(EtCp)(cod)* → Rh(cyclo[C(CHCH3)CHCHCHCH])(cod)* + H*", "values": "as above"}, {"step": "Rh(cyclo[C(CHCH3)CHCHCHCH])(cod)* → Rh(cod)* + cyclo[C(CHCH3)CHCHCHCH]*", "values": "as above"}, {"step": "Rh(cod)* → Rh(cyclo[CH2CH2CHCHCH2CHCHCH])* + H*", "values": "as above"}, {"step": "Rh(cyclo[CH2CH2CHCHCH2CHCHCH])* → Rh* + cyclo[CH2CH2CHCHCH2CHCHCH]*", "values": "as above"}, {"step": "cyclo[CH2CH2CHCHCH2CHCHCH]* → cyclo[CH2CHCHCHCH2CHCHCH]* + H*", "values": "as above"}, {"step": "cyclo[CH2CHCHCHCH2CHCHCH]* → cyclo[CCHCH2CHCHCHCH2CH]* + H*", "values": "as above"}, {"step": "cyclo[CCHCH2CHCHCHCH2CH]* → cyclo[CCCH2CHCHCHCH2CH]* + H*", "values": "as above"}, {"step": "cyclo[CCCH2CHCHCHCH2CH]* → cyclo[CCCH2CHCHCCH2CH]* + H*", "values": "as above"}, {"step": "cyclo[CCCH2CHCHCCH2CH]* → cyclo[CCCH2CHCHCCHCH]* + H*", "values": "as above"}, {"step": "cyclo[CCCH2CHCHCCHCH]* → cyclo[CCCHCHCCHCHCH]* + H*", "values": "as above"}, {"step": "cyclo[CCCHCHCCHCHCH]* → CCHCHCHCCHCHC*", "values": "as above"}, {"step": "cyclo[C(CHCH3)CHCHCHCH]* → cyclo[C(CHCH2)CHCHCHCH]* + H*", "values": "as above"}, {"step": "cyclo[C(CHCH2)CHCHCHCH]* → cyclo[C(CHCH)CHCHCHCH]* + H*", "values": "as above"}, {"step": "cyclo[C(CHCH)CHCHCHCH]* → cyclo[C(CHC)CHCHCHCH]* + H*", "values": "as above"}, {"step": "CCHCHCHCCHCHC* → CHCHCHC* + CCHCHC*", "rev-vdW-DF2": [0.26, 1.37, -0.4, 2.1, 3.9], "r²SCAN+rVV10": [0.2, 1.45, -1.3, 1.3, 3.2], "optB88-vdW": [0.35, 1.34, -0.1, 2.3, 4.1], "RPBE": [0.24, 1.23, 1.1, 3.3, 4.9], "bonds_at_the_saddle": "C–C 1.98 Å", "log10_prefactor": 14.1}, {"step": "cyclo[C(CHC)CHCHCHCH]* → CHCHCHC(CH)CHC*", "values": "as above"}, {"step": "CHCHCHC(CH)CHC* → CCHCHC(CH)CHC* + H*", "values": "as above"}, {"step": "CCHCHC(CH)CHC* → CCHCHC(C)CHC* + H*", "values": "as above"}, {"step": "CHCHCHC* → CCHCHC* + H*", "values": "as above"}, {"step": "2 H* → H2*, with no saddle by assumption", "times": "7", "values": "as above"}, {"step": "H2* → H2(g)", "times": "7", "values": "as above"}, {"step": "Rh* → Rh(s)", "values": "as above"}]}, "by_thermodynamics": {"about": "Each reactant's most favourable overall reaction by itself or with the film, whatever its rate, among the calculated solids and this network's gases, by rev-vdW-DF2's free energy at 300 °C.", "Rh(EtCp)(cod)": {"reaction": "Rh(EtCp)(cod)(g) → Rh(s) + 39/4 C(s) + 21/4 CH4(g)", "electronic energy, and free energy at 200, 300 and 400 °C with each gas at 1 bar, in eV": {"rev-vdW-DF2": [-5.4, -8.44, -9.0, -9.54], "r²SCAN+rVV10": [-5.55, -8.59, -9.15, -9.69], "optB88-vdW": [-5.59, -8.63, -9.19, -9.73], "RPBE": [-4.87, -7.9, -8.46, -9.0]}, "agreement": "The functionals agree on the sign at 300 °C, where they differ by up to 0.73 eV, or 8% of its mean size."}, "H2": "none"}, "decomposition_in_the_gas": {"method": "Single points in Gaussian bases in our DFT code, on PBE0-D3(BJ) structures, for the single steps that a search with the learned potential OrbMol-v2 found likeliest. Saddles have transition-state theory's rates, and bonds that break without one a ceiling, from rejoining at every collision. The rates are for 10 Pa of the vapour in 100 Pa of N2, and are forward ones alone, so less is lost where the products rejoin. Surfaces, chains and routes of several steps aren't counted, and can be far faster. Against 5 measured rates of silanes' and aluminium alkyls' eliminations at high pressure, the rates were off by a mean factor of 18.1 in ωB97M-V, 19.8 in PBE0-D3(BJ) and 86.0 in r²SCAN-D4. As free-energy barriers, in ωB97M-V, 8 differences between them of over 0.2 eV (0.68 on average) were 29% off, and 100% had the right sign. So ωB97M-V missed our pass mark (tenfold, with differences under 50% off and 85% right in sign). No transition metal's rate was checked, nor the slowing at low pressure. These rates aren't in the simulation.", "Rh(EtCp)(cod)": {"fastest_at_400_°C": "Rh(EtCp)(cod) → Rh(EtCp) + cod", "doubts": ["A cyclic diene can pass its hydrogens to the metal and on to another ligand, or lose them as H2, in several steps, which the total lacks.", "Some of these results are doubtful; see the notes after them."], "log10 of a ceiling on the calculated channels' forward rate per second at 200, 300 and 400 °C": {"ωB97M-V": [-15.5, -9.0, -4.5], "PBE0-D3(BJ)": [-16.2, -10.0, -5.5], "r²SCAN-D4": [-12.9, -7.2, -3.3], "ωB97M(2)": [-18.1, -11.7, -7.0]}, "notes_on_the_results": {"doubts": ["The fastest channel, Rh(EtCp)(cod) → Rh(EtCp) + cod, needs a change of spin, so its real rate may be lower by many powers of ten.", "ωB97M-V's energy of Rh(EtCp)(cod) → Rh(EtCp) + cod is 54 kJ/mol below CCSD(T)'s 402 (both electronic), so the main value is unsure."]}}, "H2": {"fastest_at_400_°C": "H2 → 2 H", "log10 of a ceiling on the calculated channels' forward rate per second at 200, 300 and 400 °C": {"ωB97M-V": [-39.8, -31.6, -25.8], "PBE0-D3(BJ)": [-38.0, -30.1, -24.5], "r²SCAN-D4": [-39.4, -31.3, -25.6], "ωB97M(2)": [-39.8, -31.6, -25.8], "CCSD(T)": [-40.2, -31.9, -26.1]}}}}, "simulated_growth": {"about": "Simulated every 25 °C. Growth is the metal's atoms a nm² in the last cycle, and counts from 0.15. It's unlimited, as in chemical vapour deposition, if it's over 30 or if a dose of the precursor by itself still deposits over a quarter as much after 200 to 1,900 s of it, on the shared steps, which lack any traps or routes that this cycle's add. That deposit may then still be changing, by tenfold or more. What one reactant deposits otherwise is named at about that share, and etching is a net loss of the metal. Such rates assume an endless supply of gas. Self-limited growth needn't be saturated, since the cycle may clear the residues that stop a reactant by itself. A window is where growth is self-limited, the metal's share of the deposit is within 9 at.% of the film's, the precursor doesn't go on depositing with its residues, and no foreign solid is named. One is named only if it's favoured at the end of every dose (in unlimited growth, of the precursor's), among the elements and the incomplete set of compounds, nearly all binary, that were calculated. The face also has to hold over one atom a nm² of each of its foreign elements, even if only in whole ligands, so a solid may be favoured within a window too. Of several, the one that gains most for each of its atoms is named, though another may be more stable. Where the cycles swing, and no solid passes that test in all of them, one that passes it in over half of them is named. All four functionals put every checked deposition from a halide, a carbonyl or RuO4 too far uphill, by about half of its enthalpy's mean size, so a lack of growth, or etching, may be false even where they agree.", "doubt": "The precursor's carbon has no sink in the model's main runs, so any that stays shuts the face, and limits the growth by assumption. A lack of deposition by the precursor alone, or a window's upper end, is therefore no sign that it's stable. In the other limit, if its carbon can also become graphite with no barrier, which may be too easy, the precursor alone first goes on depositing at 325 °C in rev-vdW-DF2. Only bare C atoms and chains become graphite, so any other fragments can jam the face, and delay that by over 100 K. At 250 to 275 °C in r²SCAN+rVV10; 250 °C in optB88-vdW the cycles don't settle, but swing, and their mean is given. Such swings need the model's uniform layer, and may not be real.", "rev-vdW-DF2": {"outcomes": {"50 to 100 °C": "no growth of Rh", "125 to 250 °C": "no growth of Rh, with solid C favoured", "275 to 350 °C": "self-limited growth, with solid C favoured", "375 to 650 °C": "self-limited growth"}, "°C": [100, 150, 200, 250, 300, 350, 400], "Rh in a cycle": [0, 0.0066, 0, 0.13, 0.31, 1.0, 1.2], "Rh from the precursor alone, with no sink for its carbon": [0, 0, 0, 0, 0, 0, 0], "Rh from the precursor alone, if its residues can form solids, and its carbon graphite, with no barrier": [0, 0, 0, 0.0077, 0, 1.5, 2.5], "C left in broken ligands by its first dose": [17, 21, 21, 20, 20, 19, 19], "at_250_°C_where_the_cycles_give_no_growth": {"left_on_each_nm2": {"CCHCHCHC*": 2.5, "CCHCHC*": 0.91, "C*": 0.5}}}, "r²SCAN+rVV10": {"outcomes": {"50 to 150 °C": "no growth of Rh", "175 to 200 °C": "no growth of Rh, with solid C favoured", "225 °C": "no growth of Rh", "250 °C": "no growth of Rh, with solid C favoured", "275 to 650 °C": "self-limited growth"}, "°C": [100, 150, 200, 250, 300, 350, 400], "Rh in a cycle": [0, 0.0053, 0.0052, 0.044, 0.37, 1.3, 1.3], "Rh from the precursor alone, with no sink for its carbon": [0, 0, 0, 0, 0, 0, 0], "Rh from the precursor alone, if its residues can form solids, and its carbon graphite, with no barrier": [0, 0, 0, 0, 0, 1.1, 2.0], "still_changing_in_the_last_cycle": "175 °C", "where_the_layer_swings_from_cycle_to_cycle_so_that_the_last_ones'_mean_is_given": "250 to 275 °C", "C left in broken ligands by its first dose": [17, 22, 22, 21, 20, 20, 19], "at_250_°C_where_the_cycles_give_no_growth": {"left_on_each_nm2": {"CCHCHC*": 1.3, "CCHC*": 1.1, "CCHCHCHC*": 0.93, "CCHCHC(C)CHC*": 0.39}}}, "optB88-vdW": {"outcomes": {"50 to 100 °C": "no growth of Rh", "125 to 225 °C": "no growth of Rh, with solid C favoured", "250 °C": "self-limited growth, with solid C favoured", "275 °C": "self-limited growth", "300 to 350 °C": "self-limited growth, with solid C favoured", "375 to 650 °C": "self-limited growth"}, "°C": [100, 150, 200, 250, 300, 350, 400], "Rh in a cycle": [0, 0, 0, 0.16, 0.24, 0.84, 1.2], "Rh from the precursor alone, with no sink for its carbon": [0.017, 0, 0, 0, 0, 0, 0], "Rh from the precursor alone, if its residues can form solids, and its carbon graphite, with no barrier": [0.017, 0, 0, 0, 0, 1.3, 2.7], "where_the_layer_swings_from_cycle_to_cycle_so_that_the_last_ones'_mean_is_given": "250 °C", "C left in broken ligands by its first dose": [17, 19, 21, 20, 20, 19, 19], "at_225_°C_where_the_cycles_give_no_growth": {"left_on_each_nm2": {"CCHCHCHC*": 1.6, "CCHCHC(C)CHC*": 0.94, "CCHCHC*": 0.65, "CCHC*": 0.2}}}, "RPBE": {"outcomes": {"50 to 650 °C": "no growth of Rh"}, "°C": [100, 150, 200, 250, 300, 350, 400], "Rh in a cycle": [0, 0, 0, 0, 0, 0, 0], "Rh from the precursor alone, with no sink for its carbon": [0, 0, 0, 0, 0, 0, 0], "Rh from the precursor alone, if its residues can form solids, and its carbon graphite, with no barrier": [0, 0, 0, 0, 0, 0, 0], "C left in broken ligands by its first dose": [0, 0, 0, 0, 0, 0, 0], "at_400_°C_where_the_cycles_give_no_growth": {"left_on_each_nm2": {}, "most_limiting_step": "Rh(EtCp)(cod)* → Rh(cyclo[C(CHCH3)CHCHCHCH])(cod)* + H*, in the dose and purge of Rh(EtCp)(cod). Its barrier on the bare face is 0.69 eV. Made ten times faster both ways, it raises the growth a few cycles later from 1.1e-07 to 8.1e-07, the most of 43 tried that pile up no residue. Over the last 20 of 200 more cycles the mean growth is 9.8e-07 with that haste, and 1.1e-07 without."}}, "rev-vdW-DF2, if every adsorbate crowds every other": {"50 to 75 °C": "no growth of Rh", "100 to 300 °C": "no growth of Rh, with solid C favoured", "325 to 375 °C": "self-limited growth, with solid C favoured", "400 to 650 °C": "self-limited growth"}}, "one_simulated_cycle": {"about": "Cycle 3 of rev-vdW-DF2's simulation at 400 °C, on each nm². Only the largest amounts are given.", "doses": [{"dose": "Rh(EtCp)(cod)", "gases_given_off_less_taken_up": {"H2(g)": 8.5, "Rh(EtCp)(cod)(g)": -1.2}, "left_after_its_purge": {"CCHCHC(C)CHC*": 1.4, "CCHCHCHC*": 0.98, "CCHCHC*": 0.9}}, {"dose": "H2", "gases_given_off_less_taken_up": {"H2(g)": -32, "CH4(g)": 18, "C2H4(g)": 0.55}, "left_after_its_purge": {"C*": 0.093}}]}, "simulated_window_up_to_400_°C": {"rev-vdW-DF2": "375 to 400 °C", "r²SCAN+rVV10": "275 to 400 °C", "optB88-vdW": "275 and 375 to 400 °C", "RPBE": "none", "agreement": "The functionals disagree on whether there is one.", "rev-vdW-DF2, if every adsorbate crowds every other": "400 °C", "what the precursor's own deposition leaves of each window if its carbon can also become graphite with no barrier": {"rev-vdW-DF2": "none", "r²SCAN+rVV10": "275 to 325 °C", "optB88-vdW": "275 °C"}, "caveat": "Within rev-vdW-DF2's window, a long dose of the precursor by itself favours solid C. It might go on decomposing on that solid, which the model can't show, so a real window may end far lower.", "solids_within_a_cycle": "At 400 °C rev-vdW-DF2 favours solid C after Rh(EtCp)(cod), by 0.83 eV an atom. The model keeps such atoms on top, for another dose to remove, so a real film may be less pure, or that solid.", "self-limited growth, without the window's other conditions": {"rev-vdW-DF2": "275 to 400 °C", "r²SCAN+rVV10": "275 to 400 °C", "optB88-vdW": "250 to 400 °C", "RPBE": "none"}}}